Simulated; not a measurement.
{"material": "amorphous SiO₂/largely crystalline HfO₂ with an oxide layer of 50% Ca and 50% Na", "family": "dipole layers between amorphous silica and largely crystalline hafnia", "design": {"dopant": "Na", "codopant": "Ca", "share": 50}, "added_cations_1e14_per_cm2": {"Ca": 3.63, "Na": 3.63}, "method": "Learned potentials made this structure. NEP89 quenched the two films, and PET-MAD relaxed them, and then, with every mass set to 25 u, melted the middle of the stack at 5000 K, held it at 3200 K for 4.5 ps, cooled it to 1400 K in 9 ps and then to 100 K, and relaxed it. r²SCAN at 500 eV (PAW, Γ point, dipole correction) then relaxed it for up to 12 steps, towards 0.12 eV/Å. Atoms tagged 0 stayed where the potentials put them, and those tagged 2 moved as one body. The undoped stacks' and crystalline oxides' values were calculated beforehand in the DFT code, with the same PAW files. A threshold shift is the vacuum step of a blank, which is the same stack with a layer of HfO₂, less this stack's.", "check_against_measurements": "This method missed its check: for six elements, differences between mean shifts were 0.32 V off, where 0.25 was allowed and predicting no change gives 0.44. That supports a large change's direction, and not its size. The other quantities are unchecked. No measured shift was compared for Ca. No measured shift was compared for Na.", "limits": "There is no silicon channel, gate metal or fixed charge, and the layer was put at the interface by hand. The potentials have no explicit long-range electrostatics. PET-MAD's energies favour large dipoles more than r²SCAN's do, so it probably exaggerates differences between layers. The slab's free faces can set its gap. The melt's height is fixed by an assumed volume for each oxide, which the added thickness mostly repeats.", "note": "This is one small glass. Its step scatters from glass to glass by 0.6 to 1.2 V, depending on the layer, so only the mean of many is a prediction. A state's shares are as the DFT code divides it among the atoms, and another division would give other shares.", "zero_of_the_shifts": "The blank only adds HfO₂ to HfO₂, which should shift nothing, yet its vacuum step lies 0.26 ± 0.05 V from that of the stack with no layer, for an unknown cause. So the zero of these shifts is unsure by about that much, and those from the blank were mostly more negative than the measured ones.", "threshold_shift_of_all_cells_V": {"mean": -1.185, "standard_error": 0.087, "cells": 128, "mean_from_the_stack_with_no_layer": -0.92}, "r2SCAN": {"vacuum_step_hafnia_less_silica_eV": -1.381, "slab_gap_eV": 3.744, "highest_filled_state_shares": {"O": 0.93, "Si": 0.04, "Hf": 0.0, "Na": 0.02, "Ca": 0.0}, "lowest_empty_state_shares": {"O": 0.39, "Si": 0.0, "Hf": 0.61, "Na": 0.0, "Ca": 0.0}, "threshold_shift_V": -0.242, "largest_force_left_eV_per_angstrom": 0.096, "dopants": {"Ca": {"effective_coordination_number": 4.29, "oxygen_bond_angstrom": 2.322, "share_of_its_oxygens_on_Si": 0.33, "share_of_its_oxygens_on_Hf": 0.67}, "Na": {"effective_coordination_number": 3.72, "oxygen_bond_angstrom": 2.369, "share_of_its_oxygens_on_Si": 0.53, "share_of_its_oxygens_on_Hf": 0.47}}, "Si_O_Si_bridges": 45, "oxygens_on_one_Si": 6, "O_O_bonds": 0}, "structure_from_the_learned_potentials": {"cell_angstrom": [10.5, 10.5, 28.0], "elements": "O Si O Si O O O Si Si Si Si O O O O O O O Si O O O O O O O O Si Si O O O Si Si Si Si O O O O O Si O Si Si O O Si O O O Si Si Si O O Si O O O O O O O O O O Si Si O O Si O O O O Hf O Hf O Hf O O O O O O O Hf O O O O Hf O Hf Hf Hf Hf Hf O O O O O O O O Hf Hf O O O O O O O O Hf Hf O O Hf O Hf O O Hf O Hf O Hf O O Hf O Hf O Hf Hf O Hf O O Na O Ca O O Na O Na Ca Ca O Ca Na O", "tags": "11100011011101111000110011011101001011001111000111100000000100000100000112211211111112122112122122112222121111211122211212222222211211212212112211111111111111", "positions_angstrom": [[7.91, 6.534, 12.328], [3.103, 1.906, 12.038], [6.383, 2.54, 9.826], [8.991, 2.382, 6.206], [5.299, 9.043, 7.106], [9.316, 6.219, 5.12], [10.317, 3.734, 11.183], [9.094, 0.7, 11.516], [4.609, 7.704, 7.688], [0.46, 4.869, 10.238], [5.957, 2.724, 11.447], [1.765, 9.72, 9.412], [9.418, 9.768, 7.468], [9.469, 1.86, 12.641], [7.271, 5.477, 9.83], [3.137, 7.042, 11.244], [4.185, 5.262, 9.49], [3.86, 3.095, 7.994], [1.38, 1.75, 6.565], [6.755, 5.609, 5.113], [4.336, 2.965, 11.698], [4.691, 7.777, 9.288], [10.026, 8.776, 5.119], [5.055, 3.831, 5.854], [6.6, 4.166, 11.997], [8.522, 1.112, 10.024], [8.08, 2.36, 7.56], [4.376, 6.611, 10.369], [1.746, 7.063, 12.036], [1.84, 6.774, 13.582], [10.437, 7.407, 7.318], [8.363, 10.027, 12.309], [5.292, 5.45, 5.786], [2.692, 6.386, 6.137], [2.524, 0.643, 9.177], [8.342, 5.941, 8.746], [5.574, 6.523, 11.425], [9.816, 5.475, 9.271], [0.071, 2.704, 6.479], [8.96, 0.892, 5.502], [1.793, 4.302, 9.475], [0.146, 3.069, 12.645], [0.785, 6.087, 11.236], [0.718, 9.427, 10.577], [9.948, 10.167, 5.97], [8.339, 5.241, 7.305], [8.464, 3.611, 5.287], [7.419, 1.624, 8.933], [0.153, 0.289, 11.168], [1.716, 2.617, 12.597], [6.502, 1.58, 12.37], [4.161, 2.634, 6.472], [5.199, 0.071, 7.62], [8.218, 5.172, 5.686], [0.951, 0.298, 5.967], [2.693, 2.35, 5.8], [10.4, 7.28, 5.687], [2.547, 5.174, 7.23], [3.906, 0.121, 8.599], [10.05, 8.578, 9.841], [8.208, 7.57, 8.587], [5.4, 6.366, 7.153], [3.919, 6.022, 5.103], [6.625, 0.3, 8.328], [1.715, 1.569, 8.129], [2.69, 1.403, 10.543], [4.995, 1.237, 6.494], [9.597, 8.398, 8.318], [3.162, 4.442, 8.558], [3.12, 7.67, 7.031], [1.366, 6.71, 5.286], [6.963, 5.639, 11.434], [2.713, 7.816, 17.246], [1.856, 9.717, 22.892], [1.857, 6.22, 22.897], [7.74, 7.669, 17.88], [4.11, 4.448, 18.818], [1.855, 2.717, 22.893], [6.662, 9.565, 17.344], [10.333, 6.222, 19.193], [4.104, 1.048, 18.583], [0.072, 4.562, 17.146], [3.0, 2.848, 18.446], [5.385, 6.253, 19.192], [6.84, 9.709, 15.388], [4.262, 4.47, 20.883], [5.777, 1.014, 17.325], [9.511, 4.475, 20.882], [3.007, 7.968, 22.468], [5.464, 9.64, 19.174], [8.408, 10.037, 18.256], [9.515, 7.967, 20.884], [2.385, 5.519, 16.075], [3.004, 0.968, 22.466], [6.782, 0.97, 21.08], [1.333, 6.238, 17.585], [0.421, 9.718, 21.363], [5.672, 6.219, 21.368], [4.071, 7.995, 18.783], [9.459, 8.179, 18.726], [9.508, 0.974, 20.88], [1.536, 4.47, 21.078], [9.548, 9.722, 22.831], [9.546, 2.722, 22.833], [2.289, 9.206, 15.21], [9.549, 6.219, 22.839], [8.382, 2.426, 18.378], [0.257, 9.714, 19.262], [1.79, 9.768, 17.064], [9.462, 4.259, 18.776], [6.786, 4.471, 21.077], [5.294, 7.992, 17.14], [0.253, 2.729, 19.26], [7.218, 6.117, 15.406], [4.258, 0.969, 20.883], [7.108, 6.219, 22.896], [4.298, 9.72, 22.841], [2.762, 5.992, 18.972], [6.693, 2.897, 17.371], [8.253, 0.97, 22.465], [4.728, 7.043, 14.434], [4.298, 6.217, 22.836], [8.258, 7.968, 22.467], [1.541, 7.969, 21.077], [3.004, 4.467, 22.467], [7.105, 2.721, 22.894], [6.788, 7.968, 21.079], [5.668, 2.72, 21.367], [7.107, 9.718, 22.894], [9.785, 0.973, 18.693], [10.415, 3.805, 14.024], [5.669, 9.718, 21.368], [7.383, 2.869, 15.56], [3.076, 0.836, 16.801], [0.419, 2.72, 21.364], [2.969, 9.794, 18.799], [8.256, 4.47, 22.466], [1.533, 0.969, 21.076], [2.982, 7.249, 15.123], [0.421, 6.22, 21.367], [5.458, 2.787, 19.237], [6.463, 6.242, 17.185], [4.263, 7.975, 20.886], [4.295, 2.719, 22.835], [7.917, 8.381, 10.896], [3.448, 0.78, 13.074], [1.628, 2.762, 16.632], [0.373, 0.808, 17.026], [7.759, 4.793, 17.865], [4.314, 0.13, 14.934], [1.215, 8.604, 11.862], [5.5, 4.768, 14.22], [6.788, 7.797, 13.979], [7.647, 1.024, 14.09], [0.213, 7.962, 17.204], [8.904, 4.614, 15.3], [1.467, 10.311, 13.426], [5.257, 4.466, 17.105]]}, "structure_after_r2SCAN": {"cell_angstrom": [10.5, 10.5, 28.0], "elements": "O Si O Si O O O Si Si Si Si O O O O O O O Si O O O O O O O O Si Si O O O Si Si Si Si O O O O O Si O Si Si O O Si O O O Si Si Si O O Si O O O O O O O O O O Si Si O O Si O O O O Hf O Hf O Hf O O O O O O O Hf O O O O Hf O Hf Hf Hf Hf Hf O O O O O O O O Hf Hf O O O O O O O O Hf Hf O O Hf O Hf O O Hf O Hf O Hf O O Hf O Hf O Hf Hf O Hf O O Na O Ca O O Na O Na Ca Ca O Ca Na O", "tags": "11100011011101111000110011011101001011001111000111100000000100000100000112211211111112122112122122112222121111211122211212222222211211212212112211111111111111", "positions_angstrom": [[7.97, 6.592, 12.18], [3.161, 1.932, 11.982], [6.41, 2.567, 9.79], [8.991, 2.382, 6.206], [5.299, 9.043, 7.106], [9.316, 6.219, 5.12], [10.328, 3.712, 11.147], [9.125, 0.7, 11.475], [4.609, 7.704, 7.688], [0.461, 4.87, 10.227], [5.999, 2.751, 11.406], [1.766, 9.704, 9.385], [9.418, 9.768, 7.468], [9.523, 1.848, 12.607], [7.239, 5.45, 9.774], [3.134, 7.03, 11.218], [4.194, 5.26, 9.475], [3.86, 3.095, 7.994], [1.38, 1.75, 6.565], [6.755, 5.609, 5.113], [4.379, 2.999, 11.632], [4.696, 7.781, 9.288], [10.026, 8.776, 5.119], [5.055, 3.831, 5.854], [6.657, 4.18, 11.973], [8.544, 1.108, 9.99], [8.08, 2.36, 7.56], [4.381, 6.604, 10.355], [1.754, 7.057, 12.018], [1.87, 6.786, 13.566], [10.437, 7.407, 7.318], [8.389, 10.025, 12.256], [5.292, 5.45, 5.786], [2.692, 6.386, 6.137], [2.521, 0.632, 9.163], [8.342, 5.941, 8.746], [5.582, 6.5, 11.401], [9.813, 5.491, 9.28], [0.071, 2.704, 6.479], [8.96, 0.892, 5.502], [1.792, 4.313, 9.465], [0.197, 3.052, 12.596], [0.784, 6.072, 11.245], [0.718, 9.418, 10.552], [9.948, 10.167, 5.97], [8.339, 5.241, 7.305], [8.464, 3.611, 5.287], [7.428, 1.626, 8.915], [0.184, 0.299, 11.127], [1.774, 2.636, 12.535], [6.538, 1.582, 12.3], [4.161, 2.634, 6.472], [5.199, 0.071, 7.62], [8.218, 5.172, 5.686], [0.951, 0.298, 5.967], [2.693, 2.35, 5.8], [10.4, 7.28, 5.687], [2.547, 5.174, 7.23], [3.906, 0.121, 8.599], [10.033, 8.586, 9.84], [8.208, 7.57, 8.587], [5.4, 6.366, 7.153], [3.919, 6.022, 5.103], [6.625, 0.3, 8.328], [1.715, 1.569, 8.129], [2.715, 1.403, 10.516], [4.995, 1.237, 6.494], [9.597, 8.398, 8.318], [3.162, 4.442, 8.558], [3.12, 7.67, 7.031], [1.366, 6.71, 5.286], [6.988, 5.652, 11.379], [2.826, 7.866, 17.118], [2.022, 9.758, 22.705], [2.023, 6.26, 22.71], [7.88, 7.718, 17.744], [4.257, 4.499, 18.629], [2.021, 2.757, 22.706], [6.814, 9.593, 17.213], [10.513, 6.26, 19.022], [4.265, 1.104, 18.405], [0.239, 4.603, 16.98], [3.159, 2.904, 18.256], [5.558, 6.287, 19.011], [6.984, 9.746, 15.268], [4.428, 4.51, 20.696], [5.94, 1.057, 17.171], [9.677, 4.516, 20.695], [3.173, 8.009, 22.281], [5.63, 9.677, 19.013], [8.586, 10.072, 18.076], [9.681, 8.008, 20.696], [2.623, 5.508, 16.002], [3.17, 1.008, 22.278], [6.948, 1.011, 20.892], [1.492, 6.274, 17.445], [0.587, 9.758, 21.176], [5.838, 6.26, 21.18], [4.215, 8.034, 18.619], [9.622, 8.226, 18.536], [9.674, 1.014, 20.693], [1.702, 4.51, 20.891], [9.714, 9.762, 22.644], [9.712, 2.762, 22.646], [2.451, 9.239, 15.083], [9.715, 6.26, 22.652], [8.553, 2.471, 18.188], [0.446, 9.754, 19.055], [1.939, 9.83, 16.923], [9.628, 4.291, 18.596], [6.952, 4.511, 20.89], [5.422, 8.031, 16.971], [0.417, 2.767, 19.077], [7.344, 6.194, 15.247], [4.424, 1.009, 20.696], [7.274, 6.259, 22.709], [4.464, 9.761, 22.654], [2.931, 6.058, 18.84], [6.845, 2.952, 17.212], [8.419, 1.01, 22.278], [4.84, 7.11, 14.274], [4.464, 6.257, 22.649], [8.424, 8.009, 22.28], [1.707, 8.009, 20.89], [3.17, 4.507, 22.28], [7.271, 2.762, 22.707], [6.954, 8.008, 20.892], [5.834, 2.761, 21.18], [7.273, 9.758, 22.706], [9.95, 1.018, 18.502], [10.515, 3.792, 13.977], [5.835, 9.759, 21.181], [7.494, 2.931, 15.398], [3.224, 0.89, 16.641], [0.585, 2.76, 21.177], [3.145, 9.848, 18.631], [8.422, 4.51, 22.279], [1.699, 1.009, 20.889], [3.122, 7.28, 15.013], [0.587, 6.261, 21.18], [5.614, 2.85, 19.057], [6.615, 6.291, 17.035], [4.429, 8.015, 20.699], [4.461, 2.759, 22.648], [7.761, 8.492, 10.754], [3.527, 0.81, 13.012], [1.789, 2.846, 16.396], [0.518, 0.864, 16.825], [7.942, 4.836, 17.652], [4.45, 0.104, 14.806], [1.231, 8.598, 11.831], [5.62, 4.815, 14.166], [6.925, 7.879, 13.846], [7.716, 1.078, 14.026], [0.332, 7.966, 16.999], [9.022, 4.692, 15.192], [1.56, 10.31, 13.337], [5.421, 4.516, 16.922]]}, "run_times": ["melt and quench of 2 cells with the learned potential PET-MAD, 64 runs (158 atoms): 2,185 to 5,118 s each on 4 vCPUs (AMD EPYC, Intel Xeon).", "r²SCAN relaxation, 128 runs (158 atoms): 114 to 1,376 s each on 16 vCPUs (AMD EPYC, Intel Xeon).", "HSE06 single point, 4 runs (158 atoms): 381 to 628 s each on 16 vCPUs (AMD EPYC)."]}